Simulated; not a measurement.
{"material": "amorphous SiO₂/largely crystalline HfO₂ with an oxide layer of Mo, at 10.9×10¹⁴ cations/cm²", "family": "thinner and thicker dipole layers between amorphous silica and largely crystalline hafnia", "design": {"dopant": "Mo", "codopant": null, "share": 50, "cations": 12}, "added_cations_1e14_per_cm2": {"Mo": 10.88}, "method": "Learned potentials made this structure. NEP89 quenched the two films, and PET-MAD relaxed them, and then, with every mass set to 25 u, melted the middle of the stack at 5000 K, held it at 3200 K for 4.5 ps, cooled it to 1400 K in 9 ps and then to 100 K, and relaxed it. r²SCAN at 500 eV (PAW, Γ point, dipole correction) then relaxed it for up to 12 steps, towards 0.12 eV/Å. Atoms tagged 0 stayed where the potentials put them, and those tagged 2 moved as one body. The undoped stacks' and crystalline oxides' values were calculated beforehand in the DFT code, with the same PAW files. A threshold shift is the vacuum step of a blank, which is the same stack with a layer of HfO₂, less this stack's. The blank's layer has as many cations as this one. What HSE06 adds to the blank is taken from a blank with eight. No cell was tested for whether bonds still join the silica to the hafnia.", "check_against_measurements": "At this dose the method failed its check. With La, Al and Y, mean shifts from the blank were 0.37 V off, where predicting no shift gives 0.29, though the three came out in the measured order. From the stack with no layer, which wasn't the check's zero, they were 0.20 V off. The measured values were interpolated or scaled from other doses, and the other elements and quantities are unchecked at this one. No measured shift was compared for Mo.", "limits": "There is no silicon channel, gate metal or fixed charge, and the layer was put at the interface by hand. The potentials have no explicit long-range electrostatics. PET-MAD's energies favour large dipoles more than r²SCAN's do, so it probably exaggerates differences between layers. The slab's free faces can set its gap. The melt's height is fixed by an assumed volume for each oxide, which the added thickness mostly repeats.", "note": "This is one small glass. Its step scatters from glass to glass by 0.6 to 1.2 V, depending on the layer, so only the mean of many is a prediction. A state's shares are as the DFT code divides it among the atoms, and another division would give other shares.", "zero_of_the_shifts": "The blank only adds HfO₂ to HfO₂, which should shift nothing, yet its vacuum step lies 0.41 ± 0.05 V from that of the stack with no layer, for an unknown cause. So the zero of these shifts is unsure by about that much, and those from the blank were mostly more negative than the measured ones.", "threshold_shift_of_all_cells_V": {"mean": -0.455, "standard_error": 0.092, "cells": 126, "mean_from_the_stack_with_no_layer": -0.041}, "r2SCAN": {"vacuum_step_hafnia_less_silica_eV": -0.418, "slab_gap_eV": 1.871, "highest_filled_state_shares": {"Si": 0.0, "O": 0.95, "Hf": 0.04, "Mo": 0.0}, "lowest_empty_state_shares": {"Si": 0.01, "O": 0.38, "Hf": 0.0, "Mo": 0.6}, "threshold_shift_V": -1.697, "largest_force_left_eV_per_angstrom": 0.113, "dopants": {"Mo": {"effective_coordination_number": 4.03, "oxygen_bond_angstrom": 1.793, "share_of_its_oxygens_on_Si": 0.17, "share_of_its_oxygens_on_Hf": 0.35}}, "Si_O_Si_bridges": 44, "oxygens_on_one_Si": 8, "O_O_bonds": 0}, "structure_from_the_learned_potentials": {"cell_angstrom": [10.5, 10.5, 33.0], "elements": "Si O Si O Si O Si Si O O O Si O Si O O O Si O O O O Si O Si O O O O Si O O O O O O Si Si Si Si Si O O O O O Si O O O O O O O O O Si O O O Si Si O O O Si O Si O O Si Si O O Hf Hf O O Hf O Hf O O O O Hf Hf O Hf O Hf O O Hf O O O O O Hf O Hf O O O O Hf O O O O Hf O O Hf O O Hf Hf O O Hf O Hf Hf O Hf O O O Hf O O O Hf O O O O O O Hf Hf O O O O O O O O O Mo O O Mo O O Mo O O O O O O Mo O Mo O O O O Mo O O Mo O O O Mo O O O O Mo Mo Mo Mo O O O O", "tags": "010100001111110111111101100110010010111010000111100000100001010011010010121221122121122112221112211121211111221211112211122212121221221222121222111111111111111111111111111111111111111111111111", "positions_angstrom": [[3.743, 9.258, 7.352], [4.722, 3.019, 11.139], [0.996, 9.025, 6.511], [3.182, 0.429, 12.424], [5.669, 6.847, 7.518], [3.729, 0.395, 7.566], [1.188, 6.043, 6.191], [9.689, 3.949, 5.96], [8.393, 9.495, 12.73], [0.839, 6.253, 14.859], [8.374, 4.231, 12.554], [8.721, 1.312, 9.425], [1.562, 7.333, 10.227], [1.592, 3.882, 10.666], [6.398, 7.084, 8.943], [7.453, 6.771, 13.058], [4.333, 2.403, 13.647], [7.144, 5.31, 12.394], [0.29, 4.493, 9.943], [9.114, 0.139, 10.489], [5.796, 4.602, 12.972], [1.768, 9.962, 10.377], [3.985, 4.706, 6.313], [9.187, 1.61, 12.679], [3.666, 0.931, 13.912], [5.349, 4.508, 5.387], [6.988, 3.467, 7.221], [8.563, 2.64, 10.382], [2.276, 2.508, 10.023], [10.188, 5.199, 8.626], [9.614, 4.097, 7.587], [0.449, 10.292, 12.511], [8.946, 6.193, 8.91], [3.477, 3.138, 6.551], [9.087, 7.598, 15.744], [4.702, 2.614, 8.633], [5.368, 3.064, 12.602], [8.504, 7.888, 12.458], [3.787, 3.202, 9.884], [4.295, 1.884, 7.248], [8.232, 2.71, 11.994], [2.595, 9.152, 6.203], [4.532, 5.652, 7.563], [8.241, 4.316, 5.254], [0.747, 9.041, 8.121], [1.246, 3.788, 12.239], [10.407, 7.583, 14.762], [8.36, 7.732, 10.842], [9.925, 7.536, 13.187], [8.18, 1.117, 6.216], [0.695, 7.567, 5.844], [9.844, 1.242, 8.226], [0.072, 10.287, 6.022], [0.232, 5.026, 5.374], [2.994, 4.722, 10.226], [2.716, 5.594, 5.788], [6.854, 4.629, 6.069], [5.634, 1.477, 6.436], [7.288, 1.22, 8.627], [6.735, 2.219, 12.409], [9.772, 1.103, 6.574], [9.408, 0.119, 12.105], [5.046, 8.304, 7.016], [3.22, 8.6, 8.745], [7.053, 5.479, 10.78], [7.682, 6.633, 9.835], [6.85, 6.189, 6.579], [1.738, 8.72, 9.354], [0.929, 5.877, 7.802], [10.278, 2.436, 5.776], [1.94, 9.991, 11.98], [7.044, 1.832, 7.131], [0.739, 8.932, 15.196], [2.961, 3.082, 25.733], [5.43, 1.531, 22.412], [1.713, 6.574, 27.319], [5.816, 4.829, 27.743], [6.886, 8.487, 23.994], [3.052, 10.034, 23.657], [0.566, 4.825, 27.746], [1.713, 3.076, 27.319], [1.427, 1.293, 23.924], [8.211, 3.076, 25.733], [4.043, 1.442, 24.091], [4.068, 3.101, 22.068], [9.624, 8.324, 26.215], [6.963, 3.077, 27.32], [4.037, 4.821, 23.997], [2.75, 3.139, 23.596], [0.568, 8.325, 27.739], [4.375, 8.328, 26.215], [5.49, 10.078, 25.93], [9.542, 2.767, 22.239], [5.11, 4.876, 22.014], [9.384, 1.255, 24.062], [0.568, 1.327, 27.742], [8.21, 6.58, 25.732], [6.797, 3.238, 19.325], [9.952, 2.582, 18.603], [5.526, 8.054, 22.482], [3.009, 4.83, 27.691], [8.162, 6.748, 23.644], [0.239, 6.573, 25.93], [9.407, 6.615, 22.033], [4.079, 8.186, 24.128], [1.659, 8.494, 23.52], [7.983, 10.074, 23.386], [9.44, 8.379, 23.933], [0.241, 3.077, 25.929], [2.959, 10.076, 25.731], [1.345, 6.465, 22.004], [9.626, 4.825, 26.216], [1.448, 4.755, 23.726], [6.356, 6.176, 23.103], [6.572, 10.089, 20.102], [2.533, 0.43, 21.854], [8.26, 1.33, 27.691], [1.712, 10.075, 27.316], [0.272, 8.184, 22.048], [8.931, 4.437, 20.567], [1.39, 2.9, 22.003], [9.626, 1.327, 26.215], [5.817, 1.327, 27.744], [6.961, 6.577, 27.318], [8.06, 2.875, 23.669], [3.01, 8.327, 27.69], [2.674, 6.561, 23.574], [3.009, 1.328, 27.684], [4.844, 9.993, 22.705], [8.257, 4.828, 27.688], [4.375, 4.828, 26.216], [9.058, 4.8, 23.939], [8.26, 8.327, 27.691], [8.209, 10.078, 25.734], [0.089, 4.848, 22.058], [5.489, 3.077, 25.931], [2.96, 6.577, 25.732], [5.818, 8.33, 27.742], [6.827, 1.231, 24.011], [0.237, 10.076, 25.929], [7.159, 9.958, 15.878], [4.377, 1.327, 26.214], [6.963, 10.077, 27.32], [5.489, 6.579, 25.928], [2.354, 3.771, 15.005], [9.896, 0.84, 15.132], [4.776, 0.128, 14.782], [4.487, 7.119, 11.236], [2.116, 8.692, 20.846], [2.232, 0.734, 14.682], [4.038, 6.637, 22.087], [8.93, 5.216, 18.148], [2.75, 2.945, 17.234], [6.168, 7.392, 16.008], [7.257, 0.723, 21.676], [2.856, 6.952, 11.595], [7.409, 8.498, 18.251], [2.401, 8.496, 12.505], [0.792, 0.261, 15.798], [2.636, 5.794, 12.86], [10.07, 10.221, 22.291], [8.356, 0.356, 19.221], [6.726, 2.122, 16.155], [6.571, 5.682, 20.704], [1.158, 4.337, 17.364], [4.518, 5.661, 18.411], [0.125, 10.186, 17.553], [10.417, 4.225, 18.63], [4.084, 1.866, 16.63], [4.955, 0.793, 20.52], [2.77, 2.698, 18.881], [4.903, 8.765, 20.383], [7.514, 4.761, 19.509], [4.228, 4.962, 20.006], [6.532, 3.405, 22.532], [5.744, 0.785, 16.361], [7.262, 8.767, 21.55], [10.13, 8.912, 20.046], [0.416, 1.06, 20.391], [3.358, 9.891, 20.407], [6.302, 5.725, 18.144], [2.866, 10.348, 18.859], [3.796, 4.549, 17.136], [5.814, 0.21, 18.018], [0.32, 1.42, 22.482], [1.16, 4.546, 14.052], [10.061, 10.483, 19.272], [7.488, 8.296, 16.519], [10.252, 3.784, 14.529], [0.827, 4.721, 20.096], [3.794, 7.182, 18.272], [1.35, 1.772, 16.762]]}, "structure_after_r2SCAN": {"cell_angstrom": [10.5, 10.5, 33.0], "elements": "Si O Si O Si O Si Si O O O Si O Si O O O Si O O O O Si O Si O O O O Si O O O O O O Si Si Si Si Si O O O O O Si O O O O O O O O O Si O O O Si Si O O O Si O Si O O Si Si O O Hf Hf O O Hf O Hf O O O O Hf Hf O Hf O Hf O O Hf O O O O O Hf O Hf O O O O Hf O O O O Hf O O Hf O O Hf Hf O O Hf O Hf Hf O Hf O O O Hf O O O Hf O O O O O O Hf Hf O O O O O O O O O Mo O O Mo O O Mo O O O O O O Mo O Mo O O O O Mo O O Mo O O O Mo O O O O Mo Mo Mo Mo O O O O", "tags": "010100001111110111111101100110010010111010000111100000100001010011010010121221122121122112221112211121211111221211112211122212121221221222121222111111111111111111111111111111111111111111111111", "positions_angstrom": [[3.743, 9.258, 7.352], [4.657, 2.956, 11.156], [0.996, 9.025, 6.511], [3.249, 0.277, 12.335], [5.669, 6.847, 7.518], [3.729, 0.395, 7.566], [1.188, 6.043, 6.191], [9.689, 3.949, 5.96], [8.452, 9.401, 12.748], [0.851, 5.997, 14.756], [8.4, 4.164, 12.547], [8.727, 1.272, 9.428], [1.568, 7.252, 10.154], [1.553, 3.777, 10.612], [6.398, 7.084, 8.943], [7.475, 6.692, 13.04], [4.419, 2.209, 13.621], [7.159, 5.23, 12.384], [0.277, 4.475, 9.935], [9.106, 0.086, 10.487], [5.822, 4.493, 12.954], [1.729, 9.888, 10.372], [3.985, 4.706, 6.313], [9.201, 1.532, 12.677], [3.765, 0.72, 13.834], [5.349, 4.508, 5.387], [6.988, 3.467, 7.221], [8.63, 2.602, 10.376], [2.26, 2.445, 9.924], [10.188, 5.199, 8.626], [9.614, 4.097, 7.587], [0.477, 10.211, 12.504], [8.946, 6.193, 8.91], [3.477, 3.138, 6.551], [9.179, 7.371, 15.625], [4.702, 2.614, 8.633], [5.392, 2.956, 12.579], [8.534, 7.802, 12.44], [3.764, 3.15, 9.88], [4.295, 1.884, 7.248], [8.271, 2.644, 11.981], [2.595, 9.152, 6.203], [4.532, 5.652, 7.563], [8.241, 4.316, 5.254], [0.747, 9.041, 8.121], [1.208, 3.568, 12.166], [10.486, 7.364, 14.647], [8.333, 7.701, 10.833], [9.975, 7.378, 13.078], [8.18, 1.117, 6.216], [0.695, 7.567, 5.844], [9.844, 1.242, 8.226], [0.072, 10.287, 6.022], [0.232, 5.026, 5.374], [2.954, 4.659, 10.212], [2.716, 5.594, 5.788], [6.854, 4.629, 6.069], [5.634, 1.477, 6.436], [7.288, 1.22, 8.627], [6.761, 2.142, 12.303], [9.772, 1.103, 6.574], [9.434, 0.043, 12.105], [5.046, 8.304, 7.016], [3.22, 8.6, 8.745], [7.07, 5.419, 10.765], [7.671, 6.6, 9.834], [6.85, 6.189, 6.579], [1.731, 8.666, 9.341], [0.929, 5.877, 7.802], [10.278, 2.436, 5.776], [1.96, 9.872, 11.965], [7.044, 1.832, 7.131], [0.871, 8.674, 15.057], [3.064, 2.766, 25.557], [5.53, 1.236, 22.237], [1.816, 6.258, 27.144], [5.919, 4.512, 27.568], [7.0, 8.17, 23.814], [3.141, 9.726, 23.489], [0.669, 4.509, 27.57], [1.816, 2.76, 27.144], [1.533, 0.946, 23.784], [8.314, 2.76, 25.558], [4.152, 1.14, 23.909], [4.172, 2.81, 21.873], [9.728, 8.008, 26.04], [7.066, 2.76, 27.144], [4.155, 4.509, 23.812], [2.868, 2.826, 23.425], [0.671, 8.009, 27.564], [4.478, 8.012, 26.039], [5.593, 9.762, 25.754], [9.654, 2.433, 22.065], [5.22, 4.572, 21.817], [9.506, 0.941, 23.885], [0.671, 1.011, 27.567], [8.313, 6.263, 25.557], [6.924, 2.903, 19.143], [10.093, 2.265, 18.463], [5.634, 7.759, 22.315], [3.112, 4.514, 27.516], [8.26, 6.418, 23.472], [0.342, 6.257, 25.754], [9.513, 6.28, 21.868], [4.19, 7.875, 23.949], [1.76, 8.182, 23.377], [8.103, 9.763, 23.209], [9.549, 8.051, 23.757], [0.344, 2.761, 25.753], [3.062, 9.76, 25.556], [1.453, 6.154, 21.857], [9.728, 4.508, 26.041], [1.568, 4.443, 23.567], [6.467, 5.868, 22.903], [6.685, 9.814, 19.948], [2.623, 0.123, 21.696], [8.363, 1.014, 27.515], [1.815, 9.759, 27.141], [0.36, 7.856, 21.93], [9.091, 4.098, 20.358], [1.496, 2.571, 21.871], [9.729, 1.011, 26.04], [5.92, 1.01, 27.569], [7.064, 6.261, 27.143], [8.166, 2.558, 23.486], [3.113, 8.01, 27.514], [2.8, 6.257, 23.406], [3.112, 1.012, 27.509], [4.92, 9.689, 22.51], [8.36, 4.512, 27.512], [4.478, 4.512, 26.04], [9.167, 4.474, 23.762], [8.364, 8.011, 27.516], [8.312, 9.762, 25.558], [0.223, 4.521, 21.916], [5.592, 2.761, 25.755], [3.063, 6.261, 25.557], [5.921, 8.013, 27.566], [6.937, 0.913, 23.828], [0.34, 9.76, 25.754], [7.167, 9.594, 15.712], [4.48, 1.01, 26.038], [7.066, 9.761, 27.145], [5.592, 6.263, 25.752], [2.411, 3.52, 14.865], [10.001, 0.582, 15.085], [4.889, -0.137, 14.613], [4.482, 6.93, 11.218], [2.286, 8.358, 20.738], [2.331, 0.479, 14.592], [4.154, 6.33, 21.91], [9.068, 4.872, 17.962], [2.894, 2.647, 17.165], [6.246, 6.982, 15.828], [7.367, 0.455, 21.493], [2.84, 6.794, 11.527], [7.434, 8.139, 18.078], [2.399, 8.353, 12.43], [0.906, -0.02, 15.725], [2.556, 5.628, 12.769], [10.139, 9.897, 22.116], [8.521, -0.052, 19.072], [6.863, 1.814, 15.963], [6.724, 5.345, 20.515], [1.338, 3.993, 17.276], [4.68, 5.391, 18.175], [0.301, 9.807, 17.424], [10.543, 3.904, 18.521], [4.197, 1.552, 16.483], [5.051, 0.502, 20.349], [3.025, 2.392, 18.8], [5.039, 8.467, 20.207], [7.654, 4.417, 19.324], [4.359, 4.754, 19.782], [6.636, 3.107, 22.366], [5.85, 0.507, 16.212], [7.387, 8.497, 21.395], [10.316, 8.509, 19.895], [0.536, 0.708, 20.238], [3.477, 9.573, 20.261], [6.463, 5.399, 17.955], [2.945, 10.008, 18.716], [3.957, 4.215, 16.944], [5.978, -0.043, 17.874], [0.432, 1.092, 22.35], [1.166, 4.284, 13.986], [10.225, 10.09, 19.149], [7.522, 7.945, 16.355], [10.287, 3.507, 14.522], [0.99, 4.381, 19.974], [3.997, 6.921, 17.981], [1.506, 1.446, 16.727]]}, "run_times": ["melt and quench of 2 cells with the learned potential PET-MAD, 64 runs (192 atoms): 2,609 to 7,186 s each on 4 vCPUs (AMD EPYC, Intel Xeon).", "r²SCAN relaxation, 127 runs (192 atoms): 134 to 1,825 s each on 16 vCPUs (AMD EPYC, Intel Xeon).", "HSE06 single point, 4 runs (192 atoms): 673 to 874 s each on 16 vCPUs (AMD EPYC)."]}